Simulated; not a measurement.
{"formula": "Cs4Bi2MnCl12", "space_group": "R-3m", "property": "phonon spectrum", "method": {"name": "harmonic phonons by finite displacements in r²SCAN+U+rVV10", "program": "The DFT code for the forces and phonopy 4.13 for the interpolation, with our own scripts for the force constants and sums", "known_error": "In our tests of r²SCAN on magnetic insulators, mostly with a U, the highest optical frequency at Γ, without any longitudinal shift, was typically 1% from the measured one and at worst 35% (17 crystals), and the entropy, which lacks the spins' part, up to 22% too low (4)."}, "notes": ["The force constants are from frozen waves at 6 distinct wavevectors, on a superlattice that is at least 14 Å across.", "Its magnetic state has less symmetry than its space group, as has any distortion that comes with it, which can split modes, and where it makes two kinds of one named point, the softer is listed.", "The LO–TO splitting is from Born charges and ε∞ found by perturbation theory with PBEsol+U, on the crystal as relaxed in PBEsol+U, with a U of 3.9 eV on Mn, so the longitudinal modes and the highest frequency are less sure than the rest.", "The sums over the modes are given whether or not the crystal survives to each temperature, and leave out anharmonicity, thermal expansion and the spins' part.", "An instability between the calculated wavevectors could be missed, as could a weak one to a uniform strain.", "The Debye temperature is that of a Debye spectrum with the same mean frequency, and can lie far from the usual one, which rests on the sound waves.", "The dispersion's lines are in the reciprocal axes of the conventional cell, and run from Γ up to the wave that doubles the primitive cell. A point with * is interpolated, which is least sure for the lowest branches, and can make a real mode imaginary. At ζ = 0 the longitudinal modes have their shift for that direction. The moments make some equivalent directions unlike. Each line is only one of those, and its indices don't say which.", "Wavevectors q are in the reciprocal axes of the conventional cell.", "The vibrations are calculated without spin–orbit coupling, which can shift them with such heavy atoms.", "The remaining notes are on the crystal's structure and ground state.", "In our tests on five chlorides and bromides, the gap in r²SCAN with a U was up to 1.5 eV too narrow.", "With spin–orbit coupling a gap in r²SCAN+U+rVV10 is usually too narrow, so it needn't be nearer the real one than the gap without.", "r²SCAN+U+rVV10 can choose the wrong magnetic order, or give one to a crystal that really has none."], "caution": "The crystal's structure or ground state is in some doubt; see the notes after the results.", "structure": {"cell": {"a": 7.474, "c": 36.689}, "sites": [["Cs", "6c", 0, 0, 0.1257], ["Cs", "6c", 0, 0, 0.3763], ["Bi", "6c", 0, 0, 0.2467], ["Mn", "3a", 0, 0, 0], ["Cl", "18h", 0.1586, 0.8414, 0.9605], ["Cl", "18h", 0.1664, 0.8336, 0.208]], "relaxed_in": "r²SCAN+U+rVV10 (U = 1.7 eV on Mn)", "starting_structure": "a calculated one from the Open Quantum Materials Database"}, "values": {"has_imaginary_modes": false, "highest_frequency_cm-1": 297, "optical_frequencies_at_gamma_cm-1": [28, 28, 33, 36, 36, 43, 43, 45, 48, 48, 48, 48, 54, 54, 56, 59, 59, 66, 66, 68, 68, 70, 81, 81, 85, 85, 85, 95, 95, 100, 112, 112, 113, 113, 119, 124, 126, 126, 130, 152, 152, 157, 174, 174, 218, 218, 225, 249, 249, 261, 261, 277, 295, 295], "frequencies_at_zone_boundary_cm-1": {"q = (0, 0, 3/2)": [17, 17, 27, 27, 33, 33, 33, 37, 44, 46, 46, 46, 47, 49, 49, 54, 54, 54, 55, 57, 57, 61, 61, 68, 75, 83, 86, 86, 88, 88, 93, 93, 108, 108, 112, 119, 119, 124, 124, 124, 127, 132, 152, 152, 156, 177, 177, 214, 214, 255, 255, 257, 257, 275, 276, 292, 297], "q = (1/2, 0, 1/2)": [31, 34, 36, 37, 39, 40, 43, 44, 45, 45, 46, 50, 51, 54, 54, 58, 59, 59, 59, 62, 65, 71, 72, 75, 76, 81, 82, 85, 88, 90, 90, 93, 99, 109, 109, 113, 114, 115, 118, 123, 124, 129, 152, 154, 161, 177, 195, 213, 215, 225, 256, 257, 257, 275, 279, 286, 294], "q = (0, 1/2, 1)": [33, 33, 34, 37, 37, 41, 41, 41, 44, 44, 45, 51, 52, 52, 56, 57, 58, 60, 61, 66, 66, 68, 71, 72, 76, 85, 85, 86, 87, 89, 91, 94, 95, 107, 110, 115, 115, 115, 115, 124, 125, 133, 153, 153, 161, 175, 184, 218, 218, 225, 249, 261, 263, 273, 277, 286, 295]}, "dispersion_cm-1": {"(ζ, 0, 0)": {"ζ = 0": [0, 0, 0, 28, 28, 33, 36, 36, 43, 43, 45, 48, 48, 48, 48, 54, 56, 57, 59, 59, 66, 66, 68, 68, 70, 81, 81, 85, 85, 85, 95, 100, 109, 112, 112, 113, 118, 119, 124, 126, 126, 130, 152, 153, 157, 174, 174, 218, 225, 249, 249, 256, 261, 273, 277, 295, 295], "ζ = 3/4*": [23, 24, 31, 31, 34, 39, 43, 44, 45, 46, 46, 46, 48, 50, 50, 53, 53, 55, 58, 62, 63, 65, 68, 69, 75, 80, 85, 87, 90, 92, 92, 96, 103, 106, 110, 114, 117, 118, 121, 124, 126, 130, 152, 155, 158, 174, 194, 218, 220, 227, 248, 251, 262, 278, 280, 293, 295], "ζ = 3/2": [33, 33, 34, 37, 37, 41, 41, 41, 44, 44, 45, 51, 52, 52, 56, 57, 58, 60, 61, 66, 66, 68, 71, 72, 76, 85, 85, 86, 87, 89, 91, 94, 95, 107, 110, 115, 115, 115, 115, 124, 125, 133, 153, 153, 161, 175, 184, 218, 218, 225, 249, 261, 263, 273, 277, 286, 295]}, "(ζ, ζ, 0)": {"ζ = 0": [0, 0, 0, 28, 28, 33, 36, 36, 43, 43, 45, 48, 48, 48, 48, 54, 56, 57, 59, 59, 66, 66, 68, 68, 70, 81, 81, 85, 85, 85, 95, 100, 109, 112, 112, 113, 118, 119, 124, 126, 126, 130, 152, 153, 157, 174, 174, 218, 225, 249, 249, 256, 261, 273, 277, 295, 295], "ζ = 1/3*": [34, 36, 37, 40, 41, 41, 42, 42, 44, 46, 49, 51, 52, 53, 53, 56, 57, 57, 63, 64, 66, 71, 73, 75, 79, 81, 82, 84, 87, 89, 92, 96, 98, 107, 108, 111, 114, 117, 119, 123, 125, 128, 153, 158, 158, 183, 185, 217, 221, 221, 249, 255, 263, 276, 279, 289, 289], "ζ = 1/2": [33, 33, 34, 37, 37, 41, 41, 41, 44, 44, 45, 51, 52, 52, 56, 57, 58, 60, 61, 66, 66, 68, 71, 72, 76, 85, 85, 86, 87, 89, 91, 94, 95, 107, 110, 115, 115, 115, 115, 124, 125, 133, 153, 153, 161, 175, 184, 218, 218, 225, 249, 261, 263, 273, 277, 286, 295]}, "(0, 0, ζ)": {"ζ = 0": [0, 0, 0, 28, 28, 33, 36, 36, 43, 43, 45, 48, 48, 48, 48, 54, 54, 59, 59, 63, 66, 66, 68, 68, 70, 81, 81, 85, 85, 85, 95, 95, 110, 112, 112, 113, 113, 124, 126, 126, 128, 130, 152, 152, 157, 174, 174, 218, 218, 249, 249, 261, 261, 271, 277, 295, 295], "ζ = 3/4*": [11, 11, 20, 29, 29, 33, 33, 35, 44, 44, 45, 47, 48, 48, 48, 54, 54, 58, 58, 59, 59, 64, 64, 68, 72, 84, 84, 84, 86, 86, 94, 94, 109, 109, 111, 117, 117, 124, 125, 125, 128, 131, 152, 152, 157, 175, 175, 216, 216, 251, 251, 260, 260, 273, 277, 293, 297], "ζ = 3/2": [17, 17, 27, 27, 33, 33, 33, 37, 44, 46, 46, 46, 47, 49, 49, 54, 54, 54, 55, 57, 57, 61, 61, 68, 75, 83, 86, 86, 88, 88, 93, 93, 108, 108, 112, 119, 119, 124, 124, 124, 127, 132, 152, 152, 156, 177, 177, 214, 214, 255, 255, 257, 257, 275, 276, 292, 297]}}, "density_of_states": {"bin_width_cm-1": 20, "percent_of_modes": [1, 9, 23, 12, 13, 10, 6, 5, 2, 2, 3, 2, 4, 5, 4]}, "mean_frequency_cm-1": 113, "mean_frequency_by_element_cm-1": {"Cs": 48, "Bi": 91, "Mn": 159, "Cl": 134}, "debye_temperature_of_the_mean_frequency_K": 217, "widest_gap_cm-1": 19, "branch_groups": [{"branches": 42, "range_cm-1": [0, 133], "kinetic_energy_percent": {"Cl": 59, "Cs": 28, "Bi": 12}}, {"branches": 3, "range_cm-1": [152, 161], "kinetic_energy_percent": {"Mn": 65, "Cl": 27}}, {"branches": 2, "range_cm-1": [174, 197], "kinetic_energy_percent": {"Cl": 91}}, {"branches": 6, "range_cm-1": [213, 263], "kinetic_energy_percent": {"Cl": 84}}, {"branches": 4, "range_cm-1": [271, 297], "kinetic_energy_percent": {"Cl": 91}}], "zero_point_energy_meV_per_atom": 21.0, "vibrational_free_energy_meV_per_atom": {"50 K": 19, "100 K": 11, "200 K": -20, "298 K": -62, "600 K": -236, "1000 K": -527}, "vibrational_entropy_J_per_K_mol_atoms": {"50 K": 10.1, "100 K": 21.6, "200 K": 36.6, "298 K": 46.0, "600 K": 63.2, "1000 K": 75.8}, "isochoric_heat_capacity_J_per_K_mol_atoms": {"50 K": 13.5, "100 K": 19.6, "200 K": 23.2, "298 K": 24.1, "600 K": 24.7, "1000 K": 24.9}, "isochoric_specific_heat_at_298_K_J_per_g_K": 0.32, "mean_on_site_force_constant_N_per_m": {"Cs": 20, "Bi": 163, "Mn": 90, "Cl": 51}, "rms_displacement_along_one_axis_at_298_K_Å": {"Cs": 0.175, "Bi": 0.121, "Mn": 0.119, "Cl": 0.185}, "rms_displacement_along_one_axis_at_0_K_Å": {"Cs": 0.054, "Bi": 0.037, "Mn": 0.049, "Cl": 0.071}, "rms_displacement_by_axis_at_298_K_Å": {"Cs": {"c": 0.175, "perpendicular to c": 0.175}, "Bi": {"c": 0.118, "perpendicular to c": 0.123}, "Mn": {"c": 0.113, "perpendicular to c": 0.122}, "Cl": {"c": 0.185, "perpendicular to c": 0.185}}}, "ground_state": {"method": "r²SCAN+U+rVV10", "program": "dft", "energy_above_hull_meV_per_atom": 0, "magnetic_order": "antiferromagnetic", "kind_of_order_is_decided_in_this_method": false}, "notes_on_the_results": {"notes": ["The optical frequencies at Γ are without the shift of the longitudinal modes, which takes none above the highest.", "The zone's boundary is listed only where a wave doubles the cell. The softest mode there has 36% of its kinetic energy on Cs, 32% on Bi and 28% on Cl, and moves the atoms mostly perpendicular to c.", "The forces are those of its calculated antiferromagnetic order at 0 K.", "The remaining notes are on the crystal's structure and ground state.", "The magnetic order is undecided, since the lowest states are too close to rank with confidence. The spins lie 7.5 Å or more apart and hardly couple, so they would be paramagnetic at all but the lowest temperatures.", "The gap depends on the order: in r²SCAN+U+rVV10 and on the same k-points, another state, with a net moment of 5.0 μB per formula unit, has a gap that is 0.14 eV narrower.", "The ground state's band edges weren't searched for again with spin–orbit coupling, so its gap with that may be too wide."]}, "run_times": {"this_property": ["r²SCAN+U+rVV10 single point, 151 runs (spin-polarised): from 27 s (38 atoms, 16 k-points) to 1.9 min (76 atoms, 8 k-points) on 16 vCPUs (AMD EPYC), summing to 2.9 h.", "PBEsol+U single point, 2 runs (38 atoms, spin-polarised): 8 s (9 k-points) and 21 s (36 k-points) on 16 vCPUs (AMD EPYC).", "PBEsol+U relaxation (38 atoms, 9 k-points, spin-polarised, 9 steps): 28 s on 16 vCPUs (AMD EPYC).", "PBEsol+U single point with band energies, 2 runs (38 atoms, 36 k-points, spin-polarised): 60 s (bands at 37 k-points) and 60 s (bands at 43 k-points) on 16 vCPUs (AMD EPYC).", "PBEsol+U DFPT permittivity and Born charges with their ground state (38 atoms, 9 k-points, further k-points of its own for the field's response, spin-polarised): 1.8 min on 16 vCPUs (AMD EPYC).", "phonopy, phonon spectrum and thermal properties from given force constants (19 atoms): 8 s on 4 vCPUs (AMD EPYC).", "phonopy, phonon density of states from given force constants (19 atoms): 4 s on 4 vCPUs (AMD EPYC).", "phonopy, phonon dispersion from given force constants (19 atoms): 2 s on 4 vCPUs (AMD EPYC).", "Together these used 48 vCPU-hours."]}}